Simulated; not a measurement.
{"formula": "PaFeH6", "space_group": "R-3m", "property": "refractive index and optical absorption", "method": {"name": "r²SCAN by independent particles, moved to HSE06's gap, without excitons, local fields, phonons or spin–orbit coupling", "program": "dft"}, "notes": ["Spin–orbit coupling, which is left out, splits a partly filled f shell, and may change the gap and this spectrum markedly.", "The onsets share the error of HSE06's gap. We have no test on such magnets, and in our tests on four magnetic dioxides of actinides HSE06 missed the measured gap by 0.3 eV on average.", "The remaining notes are on the crystal's structure and ground state.", "Few compounds of Pa have been made, so a missing competing phase is likelier than usual.", "A partly filled 5f shell has several states in r²SCAN, and a calculation can end in one that is up to 0.1 eV per atom above the lowest, with another gap and another ranking of the magnetic orders.", "r²SCAN puts the filled 5f levels of protactinium too high and the empty ones too low, so the real gap may be much wider than r²SCAN's.", "With spin–orbit coupling a gap in r²SCAN is usually too narrow, so it needn't be nearer the real one than the gap without.", "r²SCAN can choose the wrong magnetic order, or give one to a crystal that really has none."], "caution": "Some of these results are doubtful; see the notes after them.", "structure": {"cell": {"a": 4.322, "c": 10.861}, "sites": [["Pa", "3a", 0, 0, 0], ["Fe", "3b", 0, 0, 0.5], ["H", "18h", 0.1585, 0.8415, 0.2428]], "relaxed_in": "r²SCAN", "starting_structure": "a guess, made by putting other elements into another crystal's structure, and relaxing or resizing it with learned potentials"}, "values": {"refractive_index_at_long_wavelengths": 2.83, "electronic_permittivity": 8.01, "refractive_index_at_589_nm": 3.13, "refractive_index_at_589_nm_by_polarisation": {"across c": 3.11, "along c": 3.17}, "birefringence_at_long_wavelengths": 0.021, "birefringence_at_589_nm": 0.087, "abbe_number": null, "onset_of_direct_absorption_at_1_per_μm_eV": 2.4, "onset_above_band_gap_eV": 0.03, "onset_of_direct_absorption_at_10_per_μm_eV": 2.52, "direct_absorption_at_589_nm_per_μm": 0, "efficiency_of_an_ideal_solar_cell_0.5_μm_thick_by_direct_absorption_percent": 14.2}, "ground_state": {"method": "r²SCAN", "program": "dft", "energy_above_hull_meV_per_atom": 0, "magnetic_order": "antiferromagnetic"}, "notes_on_the_results": {"notes": ["The shift to HSE06's gap, of 1.75 eV, is probably set by d or f levels. It would then be false for the other transitions, and this spectrum far from the real one.", "Every transition is moved up by 1.75 eV, which makes the least direct gap 2.40 eV, as in HSE06. The band gap in HSE06 is 2.37 eV, and without phonons nothing is absorbed between the two.", "The transition across r²SCAN's least direct gap is forbidden or nearly so: its Kane energy 2|p|²/m is under 0.01 eV. No transition at that point up to 3.0 eV higher has a mean Kane energy of 1 eV.", "The polarisations' onsets lie close together: their spread, from where one reaches 1 per μm to where all do, is 0.04 eV.", "Up to 9 eV, the mean ε₂, smoothed by 0.1 eV, has peaks of 4.6 at 2.7 eV, 11 at 4.5 eV and 11 at 6.7 eV.", "The mean index rises by 0.5185 from 656 to 486 nm, for an Abbe number of 4.1, which doesn't count, since the crystal absorbs at or near those wavelengths.", "Sunlight (AM1.5G) offers 8.0 mA/cm² above the band gap of 2.37 eV, of which a film 500 nm thick on a mirror, with no reflection at its front, absorbs 7.5. With only the radiative loss of a perfect absorber with that gap, a film's efficiency would be 14.2%. That is as uncertain as the absorption near the edge.", "The shift exceeds the gap that it corrects, so the strength of the absorption near the edge is uncertain. Where that absorption is strong, the index is uncertain too, even at long wavelengths. In a magnet one shift for all transitions is crude, and those within an ion's own shell, which colour many such crystals, are missing. With Pa, spin–orbit coupling could lower the edge by anything from almost nothing to about 1.2 eV, and no value from this spectrum is corrected for that. If p, d or f levels of Pa form a band edge, spin–orbit coupling mixes them, which can brighten a weak or forbidden transition, though not one that parity forbids. r²SCAN misplaces the f levels of Pa, so the transitions from or to them are unreliable.", "The order of its spins splits polarisations that the given structure makes alike, so the spread of the onsets is unsure, and the birefringence may owe something to that order.", "If this gap lies between the filled and the empty d levels of Fe, HSE06 may overstate it, since in pyrite it sets such levels over 1 eV farther apart than GW does (Zhang and Jiang, 2021, Front. Chem. 9, 747972). The onsets would then be too high, and the index too low.", "The remaining notes are on the crystal's structure and ground state.", "The ground state's moments on protactinium are the spins alone, without the orbital moments that spin–orbit coupling brings. The real moments on protactinium, and their order, may be quite different, or they may vanish."], "on_the_method": {"known_error": "In our test on pyrite, in which so large a shift was set by d levels, this method put the edge of absorption over 1 eV too high."}}, "run_times": {"this_property": ["HSE06 single point with band energies, 2 runs (16 atoms, 75 k-points, bands at 10 k-points, spin-polarised): 2.5 to 4.8 min each on 16 vCPUs (Intel Xeon).", "PBEsol+U single point, 2 runs (16 atoms, 24 k-points, spin-polarised): 10 to 20 s each on 4 vCPUs (Intel Xeon).", "PBEsol+U search for the lowest filling of the orbitals (16 atoms, 24 k-points, spin-polarised, light settings): 55 s on 4 vCPUs (Intel Xeon).", "r²SCAN single point with independent-particle optics, 2 runs (16 atoms, 392 k-points, spin-polarised): 52 s (1 k-point for the optics, 54 empty bands) and 4.8 min (68 empty bands, k·p interpolation between the k-points) on 16 vCPUs (Intel Xeon).", "Together these used 3.5 vCPU-hours."]}}